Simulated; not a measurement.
{"formula": "Cd2SiTe4", "space_group": "I-42m", "property": "Bader charges", "method": {"name": "r²SCAN+rVV10, with Bader's analysis of the density", "program": "our DFT code", "known_error": "In our tests on over 100 crystals, our DFT code's and VASP's mean charges of an element differed by 0.01 e in the median, and by about 0.3 e at most, in perchlorates, where our DFT code's match a calculation with all the electrons."}, "notes": ["A Bader charge is not an oxidation state: in a salt it's usually smaller, and in an alloy it also counts how the atoms share the space.", "Our own script averages the atoms' charges, and gives any maximum of the density on a bond between two like atoms of a non-metal or metalloid to those atoms.", "The values leave out spin–orbit coupling.", "The remaining notes are on the crystal's structure and ground state.", "The gap in r²SCAN+rVV10 is typically 20 to 30% too narrow, by our tests.", "With spin–orbit coupling a gap in r²SCAN+rVV10 is usually too narrow, so it needn't be nearer the real one than the gap without."], "values": {"mean_charges_e": {"Cd": 0.58, "Si": 0.94, "Te": -0.52}, "mean_basin_volumes_Å3": {"Cd": 24.2, "Si": 16.4, "Te": 43.1}}, "structure": {"cell": {"a": 6.505, "c": 11.218}, "sites": [["Cd", "4d", 0, 0.5, 0.25], ["Si", "2a", 0, 0, 0], ["Te", "8i", 0.2431, 0.2431, 0.1038]], "relaxed_in": "r²SCAN+rVV10", "starting_structure": "a calculated one, made by putting other elements into a structure from the Materials Project or the Crystallography Open Database and relaxing it with the learned potential PET-OMat"}, "ground_state": {"method": "r²SCAN+rVV10", "program": "our DFT code", "energy_above_hull_meV_per_atom": 12, "magnetic_order": "none"}, "run_times": {"this_property": ["Our DFT code, r²SCAN+rVV10 single point with Bader charges (7 atoms, 200 k-points): 56 s on 4 vCPUs (Intel Xeon)."]}}